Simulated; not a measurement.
{"formula": "AgF", "space_group": "Fm-3m", "property": "the optical frequencies, with the atoms that move in each", "method": {"name": "lattice dynamics at Γ, starting from the crystal as relaxed in rVV10", "program": "VASP 6.6.1", "run_in": "rVV10", "as_run": ["VASP calculated the vibrations at Γ from displacements in rVV10, for the relaxed crystal."], "in_general": "The harmonic frequencies at the zone centre of the primitive cell are calculated in the ground state's own method and magnetic order, for a metal or an insulator. They leave out the longitudinal shift, anharmonicity and the rest of the zone, so they can't show that a crystal is stable. Against 15 or more crystals' measurements, r²SCAN's and HSE06's highest frequency was typically 2 or 3% off, more if soft. Our DFT code gives the force constants, or VASP the forces on displaced atoms, from which our own scripts take them. The scripts impose the crystal's symmetry and the acoustic sum rule, and find the modes."}, "notes": ["VASP calculated the vibrations at Γ from displacements in rVV10, for the relaxed crystal."], "values": {"lowest_optical_vibration_at_Γ_in_cm⁻¹": 187, "highest_vibration_at_Γ_without_the_longitudinal_shift_in_cm⁻¹": 187}, "structure": {"cell": {"a": 4.979}, "sites": [["Ag", "4a", 0, 0, 0], ["F", "4b", 0.5, 0.5, 0.5]], "relaxed_in": "rVV10", "starting_structure": "a measured one from the Crystallography Open Database"}, "notes_on_the_results": {"notes": ["Optical vibrations at Γ in cm⁻¹: 187 (×3). Its kinetic energy is 85% F and 15% Ag.", "Each element's frequency in cm⁻¹, if one of its atoms moved in every primitive cell, all in step, with the other atoms held, as a root mean square over sites and directions: Ag 73 and F 173. That leaves out the forces between an atom and its own copies, the nearest 3.5 Å away, so an atom that moved alone could be far faster. The root mean square of all the frequencies at Γ, with the three acoustic ones as zero, is 133 cm⁻¹."]}, "run_times": {"this_calculation": ["VASP, rVV10 forces in one displaced cell for Γ phonons, 2 runs (2 atoms, 19×19×19 k-mesh): 74 s to 2.6 min each on 16 vCPUs (AMD EPYC)."]}}